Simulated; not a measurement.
{"formula": "Cs3KCu2As2", "space_group": "Pm", "property": "refractive index and optical absorption", "method": {"name": "r²SCAN+rVV10 by independent particles, moved to HSE06's gap, without excitons, local fields, phonons or spin–orbit coupling", "program": "dft", "known_error": "In our tests on 54 crystals with direct gaps over 1.2 eV, it missed the refractive index measured below the gap by 3% on average, while Abbe numbers were about a quarter too high, and absorption near the edge was often only half the measured."}, "notes": ["The onsets share the error of HSE06's gap. In our tests on 80 compounds of Cu or Ag, HSE06 missed the measured gap by 0.35 eV on average, and was usually too narrow."], "caution": "Some of these results are doubtful; see the notes after them.", "structure": {"cell": {"a": 6.254, "b": 6.167, "c": 7.125, "beta": 110.32}, "sites": [["Cs", "1a", 0, 0, 0], ["Cs", "1a", 0.3575, 0, 0.6806], ["Cs", "1b", 0.1023, 0.5, 0.3389], ["K", "1b", 0.7605, 0.5, 0.6531], ["Cu", "2c", 0.5516, 0.2432, 0.1785], ["As", "1a", 0.7583, 0, 0.4198], ["As", "1b", 0.3761, 0.5, 0.936]], "relaxed_in": "r²SCAN+rVV10", "starting_structure": "a calculated one from the Open Quantum Materials Database"}, "values": {"refractive_index_at_long_wavelengths": 2.54, "electronic_permittivity": 6.45, "refractive_index_at_589_nm": 3.05, "refractive_index_at_589_nm_by_polarisation": {"at 27° from a": 2.65, "at 47° from c": 3.04, "along b": 3.42}, "birefringence_at_long_wavelengths": 0.269, "birefringence_at_589_nm": 0.768, "abbe_number": null, "onset_of_direct_absorption_at_1_per_μm_eV": 1.69, "onset_above_band_gap_eV": 0.15, "onset_of_direct_absorption_at_10_per_μm_eV": 2.37, "direct_absorption_at_589_nm_per_μm": 2.5, "efficiency_of_an_ideal_solar_cell_0.5_μm_thick_by_direct_absorption_percent": 24.8}, "ground_state": {"method": "r²SCAN+rVV10", "program": "dft", "energy_above_hull_meV_per_atom": 13, "magnetic_order": "none"}, "notes_on_the_results": {"notes": ["Every transition is moved up by 0.46 eV, which makes the least direct gap 1.62 eV, as in HSE06. The band gap in HSE06 is 1.54 eV, and without phonons nothing is absorbed between the two.", "The transition across r²SCAN+rVV10's least direct gap, at Γ, is weak: its Kane energy 2|p|²/m is 0.29 eV, as a mean over polarisations. The first transition at that point whose mean Kane energy is 1 eV or more lies 1.60 eV higher.", "Some polarisation reaches 1 per μm at 1.64 eV, and at 1.92 eV all of them do, a spread of 0.28 eV. The first polarisation lies along a and the last along b, 90° apart.", "Up to 9 eV, the mean ε₂, smoothed by 0.1 eV, has peaks of 8.3 at 3.7 eV and 7.8 at 4.2 eV.", "Light of 589 nm lies above the direct gap, so the index there is the real part of a complex one, which we haven't tested and which can change fast with the wavelength. The mean index rises by 0.4038 from 656 to 486 nm, for an Abbe number of 5.1, which doesn't count, since the crystal absorbs at or near those wavelengths.", "Sunlight (AM1.5G) offers 27.5 mA/cm² above the band gap of 1.54 eV, of which a film 500 nm thick on a mirror, with no reflection at its front, absorbs 21.7 by direct transitions. With only the radiative loss of a perfect absorber with that gap, a film's efficiency would be 24.8%.", "The remaining notes are on the crystal's structure and ground state.", "The crystal's relaxation moved far from the starting structure.", "At its size, the gap in r²SCAN+rVV10 is typically 20 to 40% too narrow, by our tests, and can be under half the real one."]}, "run_times": {"this_property": ["HSE06 single point with band energies (8 atoms, 72 k-points, bands at 4 k-points): 43 s on 16 vCPUs (Intel Xeon).", "r²SCAN+rVV10 single point with independent-particle optics (8 atoms, 72 k-points, 36-point k-mesh for the optics, 97 bands, k·p interpolation between the k-points): 96 s on 4 vCPUs (Intel Xeon).", "r²SCAN+rVV10 single point with independent-particle optics (8 atoms, 72 k-points, 1 k-point for the optics, 14 empty bands): 82 s on 4 vCPUs (Intel Xeon).", "Together these used 23 vCPU-minutes."]}}